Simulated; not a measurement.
{"formula": "SrMnRhGe2", "space_group": "I-4m2", "property": "electric field gradients and quadrupole couplings", "method": {"name": "r²SCAN", "program": "dft", "known_error": "In our tests on 74 crystals, none a known magnet or with a U, 83 quadrupole couplings lay typically 10% from the measured ones, but small ones can be far off, and in four salts with nearly degenerate d orbitals Fe's Mössbauer splittings were mostly 1.6 to 3 times too large."}, "notes": ["The gradients are for atoms at rest. Vzz is the tensor's principal value of largest size. A coupling is the size of eQVzz/h, for the isotope's tabulated quadrupole moment Q (Stone, IAEA, INDC(NDS)-0833, 2021).", "The remaining notes are on the crystal's structure and ground state.", "r²SCAN can give a metal moments that are too large, or that the real one lacks, and can choose the wrong order."], "caution": "Some of these results are doubtful; see the notes after them.", "structure": {"cell": {"a": 4.173, "c": 11.057}, "sites": [["Sr", "2a", 0, 0, 0], ["Mn", "2c", 0, 0.5, 0.25], ["Rh", "2d", 0, 0.5, 0.75], ["Ge", "4e", 0, 0, 0.374]], "relaxed_in": "r²SCAN", "starting_structure": "a calculated one from the Alexandria database"}, "values": {"sites": {"Sr": {"Vzz_1e21_V_per_m2": -2.76, "asymmetry": 0.21, "isotope": "87Sr", "quadrupole_coupling_size_MHz": 20.3, "highest_NQR_line_MHz": 3.38}, "Mn": {"Vzz_1e21_V_per_m2": 1.45, "asymmetry": 0.35, "isotope": "55Mn", "quadrupole_coupling_size_MHz": 11.6, "highest_NQR_line_MHz": 3.4}, "Rh": {"Vzz_1e21_V_per_m2": 1.54, "asymmetry": 0.8}, "Ge": {"Vzz_1e21_V_per_m2": 9.06, "asymmetry": 0.56, "isotope": "73Ge", "quadrupole_coupling_size_MHz": 43.0, "highest_NQR_line_MHz": 6.97}}}, "ground_state": {"method": "r²SCAN", "program": "dft", "energy_above_hull_meV_per_atom": 53, "magnetic_order": "antiferromagnetic"}, "notes_on_the_results": {"notes": ["By Löwdin's projections, Mn's d orbitals hold 5.60 electrons, and dxy + dx²−y² − (dxz + dyz)/2 − dz² is 0.00, with z along the axis of Vzz. These counts move charge from anions to cations, so they compare only between sites with like neighbours, and to about 0.03 electron. A positive imbalance makes Vzz more positive, but uneven p orbitals, which aren't counted, often outweigh it.", "At Sr, Rh and Ge, a coarser mesh of k-points may change the gradient by up to a quarter, or by 0.04 × 10²¹ V/m² where it is small.", "The gradients are those of the magnetic state, whose order, uneven filling of the orbitals or slight distortion can give a site a gradient or an asymmetry that the structure's symmetry forbids. Where it makes a site's atoms differ, the largest is given. Vzz runs from +1.31 to +1.45 at Mn, from −1.20 to +1.54 at Rh and from −8.78 to +9.06 at Ge. An NQR line leaves out the hyperfine field of that order, which would split it.", "The remaining notes are on the crystal's structure and ground state.", "In its magnetic order, a distortion shifts atoms by up to 0.03 Å, which is averaged out in the structure that is given."]}, "run_times": {"this_property": ["r²SCAN single point with electric field gradients, 2 runs (20 atoms, spin-polarised): 1.7 min (288 k-points) and 3.0 min (480 k-points) on 16 vCPUs (AMD EPYC).", "r²SCAN single point (20 atoms, 432 k-points, spin-polarised): 3.2 min on 16 vCPUs (AMD EPYC).", "Together these used 2.1 vCPU-hours."]}}